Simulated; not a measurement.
{"formula": "CsRb2KSb2O5", "space_group": "Cm", "property": "spin–orbit splittings at the band edges", "method": {"name": "r²SCAN with spin–orbit coupling", "program": "dft", "known_error": "In our tests on 11 semiconductors with no atom heavier than tellurium, r²SCAN's split-off energies were typically 5% under the measured ones (in Carrier and Wei, arXiv:cond-mat/0403409), while its gaps are usually too narrow, and its spin splittings have had only one test against measurement (Sakano et al., arXiv:1205.3005)."}, "notes": ["The bands, and so the gap, were made self-consistent with spin–orbit coupling, with no atom moved.", "The remaining notes are on the crystal's structure and ground state.", "The gap in r²SCAN is typically 20 to 30% too narrow, by our tests."], "structure": {"cell": {"a": 10.201, "b": 6.673, "c": 7.893, "beta": 98.18}, "sites": [["Cs", "2a", 0, 0, 0], ["Rb", "2a", 0.3286, 0, 0.362], ["Rb", "2a", 0.6602, 0, 0.6522], ["K", "2a", 0.9922, 0, 0.5011], ["Sb", "2a", 0.3596, 0, 0.8337], ["Sb", "2a", 0.6535, 0, 0.1986], ["O", "2a", 0.5445, 0, 0.9659], ["O", "4b", 0.0785, 0.2793, 0.3061], ["O", "4b", 0.3855, 0.2204, 0.6872]], "relaxed_in": "r²SCAN", "starting_structure": "a calculated one from the Open Quantum Materials Database"}, "values": {"r²SCAN_gap_without_the_coupling_eV": 3.19, "r²SCAN_gap_with_the_coupling_eV": 3.18, "valence_top_at": "Γ", "conduction_bottom_at": "Γ", "valence_spin_splitting_meV": 0, "valence_spin_splitting_coefficient_α_eV_Å": "under 0.05", "conduction_spin_splitting_meV": 0, "conduction_spin_splitting_coefficient_α_eV_Å": "under 0.05"}, "ground_state": {"method": "r²SCAN", "program": "dft", "energy_above_hull_meV_per_atom": 14, "magnetic_order": "none"}, "notes_on_the_results": {"notes": ["Without the coupling, neither edge is a threefold level that lies clear of the other bands, so no split-off energy is given.", "Spins at the valence edge: the band's two branches lie within 1 meV of each other. Near Γ they have no splitting that is linear in k, or one with a coefficient under 0.05 eV Å. The fit gives about 0.021, which is too small to be resolved here.", "Spins at the conduction edge: the band's two branches lie within 1 meV of each other. Near Γ they have no splitting that is linear in k, or one with a coefficient under 0.05 eV Å. The fit gives about 0.042, which is too small to be resolved here."]}, "run_times": {"this_property": ["r²SCAN+SOC single point with band energies (11 atoms, 36 k-points, with a search for the band edges over many further k-points): 25 s on 16 vCPUs (AMD EPYC)."]}}